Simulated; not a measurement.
{"formula": "Ag2CoMnCl6", "space_group": "R3", "property": "magnetic ground state among collinear orders", "method": {"name": "r²SCAN+U (U = 2.3 eV on Co and 1.7 eV on Mn)", "program": "dft", "known_error": "On oxides and halides with a U in our tests, it told rightly whether a magnet has a net moment or is an antiferromagnet in 158 of 184, missed measured ordered moments by 0.3 μB on average, and gave an order to 10 of 11 that really have none. Its competing phases and elements may have used any of our builds. Put on one zero, their energies agreed within 0.13 meV per atom in nine of ten, but about one magnetic run in fifty ended in another state."}, "notes": ["The moments are spins alone, and a site's is that within a sphere whose radius is about 0.4 of its atom's shortest bond.", "In our tests on five chlorides and bromides, the gap in r²SCAN with a U was up to 1.5 eV too narrow."], "caution": "Some of these results are doubtful; see the notes after them.", "structure": {"cell": {"a": 6.637, "c": 17.009}, "sites": [["Ag", "3a", 0, 0, 0], ["Ag", "3a", 0, 0, 0.4966], ["Co", "3a", 0, 0, 0.7212], ["Mn", "3a", 0, 0, 0.2219], ["Cl", "9b", 0.0013, 0.3819, 0.4655], ["Cl", "9b", 0.0536, 0.7083, 0.3016]], "relaxed_in": "r²SCAN+U (U = 2.3 eV on Co and 1.7 eV on Mn)", "starting_structure": "a calculated one from the Alexandria database"}, "values": {"magnetic_order": "ferrimagnetic", "kind_of_order_is_decided_in_this_method": true, "net_moment_μB_per_formula_unit": 2.0, "magnetisation_T": 0.11, "site_moments_μB": {"Co": -2.67, "Mn": 4.48}, "list_of_orders": [{"order": "the ground state's order (spins opposed in all of the Co–Mn pairs at 4.77 Å and none of the Co–Co pairs at 6.64 Å)", "energy_meV_per_magnetic_atom": -36}, {"order": "spins opposed in 2/3 of the Co–Mn pairs at 4.77 Å and 2/3 of the Co–Co pairs at 6.64 Å", "energy_meV_per_magnetic_atom": -25}, {"order": "spins opposed in half of the Co–Mn pairs at 4.77 Å and none of the Co–Co pairs at 6.64 Å", "energy_meV_per_magnetic_atom": -19.5}, {"order": "parallel spins", "energy_meV_per_magnetic_atom": 0}]}, "ground_state": {"method": "r²SCAN+U", "program": "dft", "energy_above_hull_meV_per_atom": 33}, "notes_on_the_results": {"notes": ["By their coarse meshes of k-points, the list's energies can be several meV off.", "Spins are opposed in all of the Co–Mn pairs at 4.77 Å and in none of the Co–Co pairs at 6.64 Å. The pairs that Cl bridges at over 140° are Co–Cl–Mn at 4.77 Å (143°), all opposed.", "This is the lowest state found from eight collinear starts. The list's distances and energies, per Co or Mn atom, are from rougher runs with fewer k-points, on the structure relaxed from parallel spins. With the full k-points, and relaxed only where that promised a gain, this state lies 36 meV per Co or Mn atom below parallel spins. Relaxing this order promised next to no gain, so its structure is the one to which the parallel start relaxed. The list leaves out further states, from −19.0 up.", "The electrons with a U may settle in several states, and this is the lowest that a search found in this cell."]}}